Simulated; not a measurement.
{"formula": "GaRh3O6", "space_group": "P2/m", "property": "magnetic moments under pressure", "method": {"name": "r²SCAN, from cells of slightly less and more volume with the shape and atoms relaxed, at 0 K", "program": "dft", "known_error": "In our tests of r²SCAN on three strongly magnetic metals, the net moment's fall with pressure was within 12% of the measured one in two of them, but three times too small in YFe₂, and in 29 crystals whose d ln m/d ln V was 1 or more, another meta-GGA found no magnetic order in half, and typically differed by a factor of two in the rest."}, "notes": ["The remaining notes are on the crystal's structure and ground state.", "Without a U, r²SCAN can turn an insulating oxide or halide with moments into a metal.", "r²SCAN can give a metal moments that are too large, or that the real one lacks, and can choose the wrong order."], "caution": "The crystal's structure or ground state is in some doubt; see the notes after the results.", "structure": {"cell": {"a": 5.976, "b": 3.067, "c": 6.208, "beta": 108.6}, "sites": [["Ga", "1a", 0, 0, 0], ["Rh", "1e", 0.5, 0.5, 0], ["Rh", "1f", 0, 0.5, 0.5], ["Rh", "1g", 0.5, 0, 0.5], ["O", "2m", 0.1915, 0, 0.4945], ["O", "2m", 0.3842, 0, 0.1582], ["O", "2n", 0.1178, 0.5, 0.8491]], "relaxed_in": "r²SCAN", "starting_structure": "a calculated one from the Alexandria database"}, "values": {"log_moment_slope_with_log_volume": 2.57, "hydrostatic_bulk_modulus_GPa": 226}, "ground_state": {"method": "r²SCAN", "program": "dft", "energy_above_hull_meV_per_atom": 87, "magnetic_order": "antiferromagnetic", "kind_of_order_is_decided_in_this_method": false}, "notes_on_the_results": {"notes": ["With 2% less and more volume (steps of 0.02 in ln V), and the shape and atoms relaxed, in the same magnetic order, the pressure changes by +4.73 and −4.30 GPa, which is a bulk modulus of 226 GPa. Each 1% of volume changes a by 0.24%, b by 0.33% and c by 0.37%, and the angles too.", "The integral of the spin density's size, which is 0.06 μB per atom, changes by −5.51% when squeezed and by +4.79% when stretched, so d ln m/d ln V is 2.57.", "The remaining notes are on the crystal's structure and ground state.", "The crystal's relaxation began in space group Cmmm with 10 atoms in the primitive cell, and didn't keep that symmetry.", "The magnetic order is undecided, since the lowest states are too close to rank with confidence."]}, "run_times": {"this_property": ["r²SCAN relaxation in a fixed cell, 7 runs (20 atoms, 384 k-points, spin-polarised): from 37 s (2 steps) to 2.6 min (4 steps) on 16 vCPUs, summing to 9.6 min."]}}